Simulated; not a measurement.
{"formula": "NaCa2C3H", "space_group": "P4/mbm", "property": "spin–orbit splittings at the band edges", "method": {"name": "r²SCAN with spin–orbit coupling", "program": "dft", "known_error": "In our tests on 11 semiconductors with no atom heavier than tellurium, r²SCAN's split-off energies were typically 5% under the measured ones (in Carrier and Wei, arXiv:cond-mat/0403409), while its gaps are usually too narrow, and its spin splittings have had only one test against measurement (Sakano et al., arXiv:1205.3005)."}, "notes": ["The bands, and so the gap, were made self-consistent with spin–orbit coupling, with no atom moved.", "The crystal has an inversion, which with time reversal keeps every level twofold, so no band's spins are split.", "Coordinates of k are in the reciprocal axes of the conventional cell.", "The remaining notes are on the crystal's structure and ground state.", "The gap in r²SCAN is typically 20 to 30% too narrow, by our tests."], "structure": {"cell": {"a": 6.916, "c": 3.88}, "sites": [["Na", "2a", 0, 0, 0], ["Ca", "4h", 0.1805, 0.6805, 0.5], ["C", "2d", 0, 0.5, 0], ["C", "4g", 0.3643, 0.8643, 0], ["H", "2b", 0, 0, 0.5]], "relaxed_in": "r²SCAN", "starting_structure": "a calculated one, made by putting other elements into a structure from the Materials Project or the Crystallography Open Database and relaxing it with the learned potential PET-OMat"}, "values": {"r²SCAN_gap_without_the_coupling_eV": 1.59, "r²SCAN_gap_with_the_coupling_eV": 1.58, "valence_top_at": "Z", "conduction_bottom_at": "near k = (0.12, 0.12, 0)", "valence_spin_splitting_meV": 0, "valence_spin_splitting_coefficient_α_eV_Å": 0, "conduction_spin_splitting_meV": 0, "conduction_spin_splitting_coefficient_α_eV_Å": 0}, "ground_state": {"method": "r²SCAN", "program": "dft", "energy_above_hull_meV_per_atom": 32, "magnetic_order": "none"}, "notes_on_the_results": {"notes": ["Without the coupling, neither edge is a threefold level that lies clear of the other bands, so no split-off energy is given."]}, "run_times": {"this_property": ["r²SCAN+SOC single point with band energies (14 atoms, 48 k-points, with a search for the band edges over many further k-points): 7 s on 16 vCPUs (Intel Xeon)."]}}